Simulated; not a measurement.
{"formula": "Mn3Co4Ge", "space_group": "I4/mmm", "property": "orbital make-up of the electronic states", "method": {"name": "r²SCAN, with Löwdin's projections of the states", "program": "our DFT code", "known_error": "In our tests on 61 crystals, our DFT code and VASP agreed within 0.05 eV on a centre and 1 point on a share nine times in ten, but another choice of orbitals often changes a share by 10 to 60% of itself, and typically moves a centre by 0.1 eV, or by 0.3 for an early metal's d and 0.7 for a metal's p."}, "notes": ["Our DFT code projects the states on free atoms' orbitals, made orthogonal by Löwdin's method, and our own script averages over energy, so counts and shares are approximate.", "A shell's centre is the mean energy of the middle 80% of its filled states, over all its element's atoms, and its marks are the means around their 10% and 90% points. Its count includes its share of the bonds, so a formally empty shell has one too.", "Energies are from the Fermi level, and states are counted down to −12 eV, or −17 for Ge 4s and Ge 4p. A shell may have gaps between its marks, so its centre is a mean and needn't be a level. Weight in a distant band can pull a mark far out, and the centre too.", "Densities of states are of both spins, and are converged to about 5%, except beside narrow peaks and in dips. Those at the Fermi level are averaged over about 0.1 eV, so beside a steep edge they take in its tail.", "The rest of the states lies in shells that aren't named, such as most elements' outer s, or in no orbital, as between the atoms. Most metals' empty p shells aren't projected on, so their neighbours' counts and shares take in part of that weight.", "The remaining notes are on the crystal's structure and ground state.", "r²SCAN puts the magnetic metals Cr, Fe and Co too low in energy beside many of their compounds, so one that has been made can seem unstable, most of all where that element is among its competing phases.", "r²SCAN can give a metal moments that are too large, or that the real one lacks, and can choose the wrong order.", "r²SCAN's large moments on Mn made several metals' volumes over 5% too large in our tests."], "structure": {"cell": {"a": 4.016, "c": 11.394}, "sites": [["Mn", "2a", 0, 0, 0], ["Mn", "4e", 0, 0, 0.251], ["Co", "8g", 0, 0.5, 0.1255], ["Ge", "2b", 0, 0, 0.5]], "relaxed_in": "r²SCAN", "starting_structure": "a calculated one from the Alexandria database"}, "values": {"filled_shells": {"Mn 3d": {"electrons_per_atom": 5.8, "centre_eV": -2.16, "lower_mark_eV": -4.2, "upper_mark_eV": -0.6}, "Co 3d": {"electrons_per_atom": 7.9, "centre_eV": -1.83, "lower_mark_eV": -3.8, "upper_mark_eV": -0.6}, "Ge 4s": {"electrons_per_atom": 1.4, "centre_eV": -9.77, "lower_mark_eV": -11.1, "upper_mark_eV": -4.3}, "Ge 4p": {"electrons_per_atom": 3.3, "centre_eV": -4.43, "lower_mark_eV": -6.5, "upper_mark_eV": -1.4}}, "states_at_the_fermi_level_per_eV_per_atom": 0.63, "mean_states_per_eV_per_atom_in_ranges_from_the_fermi_level": {"−1.5 to 0 eV": 1.98, "−0.3 to 0 eV": 0.69, "0 to 0.3 eV": 0.43, "0 to 1.5 eV": 0.25}, "shares_at_the_fermi_level_percent": {"Co 3d": 50, "Mn 3d": 41, "Ge 4p": 2, "Ge 4s": 1, "the rest": 7}, "states_at_the_fermi_level_per_eV_per_atom_of_its_element": {"Mn 3d": 0.68, "Co 3d": 0.62, "Ge 4s": 0.034, "Ge 4p": 0.11}}, "ground_state": {"method": "r²SCAN", "program": "our DFT code", "energy_above_hull_meV_per_atom": 37, "magnetic_order": "ferromagnetic"}, "notes_on_the_results": {"notes": ["Within 1.5 eV of the Fermi level the density of states, per eV and atom and averaged over about 0.1 eV, is highest (3.74) at −1.20 eV. It stays above half of that from −1.53 to −0.78 eV, which reaches beyond those 1.5 eV. Within 1.5 eV of the Fermi level it is lowest (0.18) at +0.55 eV."]}, "run_times": {"this_property": ["Our DFT code, r²SCAN single point with density of states (8 atoms, 9×9×9 k-mesh, 17×17×17 k-mesh for the density of states, spin-polarised): 38 s on 16 vCPUs (AMD EPYC)."]}}